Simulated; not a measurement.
{"formula": "BaAgTaS4", "space_group": "P2_1/m", "property": "electric field gradients and quadrupole couplings", "method": {"name": "r²SCAN+rVV10", "program": "dft", "known_error": "In our tests on 74 crystals, 83 quadrupole couplings of various elements lay typically 10% from the measured ones, and within 25% four times in five, though small ones can be far off."}, "notes": ["The gradients are for atoms at rest. Vzz is the tensor's principal value of largest size. A coupling is the size of eQVzz/h, for the isotope's tabulated quadrupole moment Q (Stone, IAEA, INDC(NDS)-0833, 2021). A site's number counts its element's sites in the structure's order.", "Spin–orbit coupling is left out, which can move the gradients at and beside Ta. In our tests it moved some heavy elements' by next to nothing, and Bi's in Bi₂Se₃ by over half.", "The remaining notes are on the crystal's structure and ground state.", "r²SCAN+rVV10 puts Cu's and Ag's filled d levels too high, so such a compound's gap is typically 0.6 to 1.1 eV too narrow, and can close."], "values": {"sites": {"Ag": {"Vzz_1e21_V_per_m2": -9.06, "asymmetry": 0.63}, "Ba": {"Vzz_1e21_V_per_m2": -7.6, "asymmetry": 0.45, "isotope": "137Ba", "quadrupole_coupling_size_MHz": 43.4, "highest_NQR_line_MHz": 22.4}, "Ta": {"Vzz_1e21_V_per_m2": -14.4, "asymmetry": 0.11, "isotope": "181Ta", "quadrupole_coupling_size_MHz": 1105, "highest_NQR_line_MHz": 236}, "S1": {"Vzz_1e21_V_per_m2": 1.73, "asymmetry": 0.19, "Vzz_axis": "at 71° to its shortest bond (to Ta)", "isotope": "33S", "quadrupole_coupling_size_MHz": 2.91, "highest_NQR_line_MHz": 1.46}, "S2": {"Vzz_1e21_V_per_m2": 5.89, "asymmetry": 0.31, "Vzz_axis": "towards a neighbouring Ag", "isotope": "33S", "quadrupole_coupling_size_MHz": 9.88, "highest_NQR_line_MHz": 5.02}, "S3": {"Vzz_1e21_V_per_m2": 3.65, "asymmetry": 0.34, "Vzz_axis": "at 80° to its shortest bond (to Ta)", "isotope": "33S", "quadrupole_coupling_size_MHz": 6.13, "highest_NQR_line_MHz": 3.12}}}, "structure": {"cell": {"a": 6.109, "b": 7.137, "c": 8.509, "beta": 104.92}, "sites": [["Ag", "2e", 0.2174, 0.25, 0.3802], ["Ba", "2e", 0.2552, 0.25, 0.92], ["Ta", "2e", 0.7017, 0.25, 0.3144], ["S", "2e", 0.8604, 0.25, 0.0973], ["S", "2e", 0.9543, 0.25, 0.5619], ["S", "4f", 0.4649, -0.0007, 0.2714]], "relaxed_in": "r²SCAN+rVV10", "starting_structure": "a calculated one from the Alexandria database"}, "ground_state": {"method": "r²SCAN+rVV10", "program": "dft", "energy_above_hull_meV_per_atom": 68, "magnetic_order": "none"}, "notes_on_the_results": {"notes": ["By Löwdin's projections, S1's p orbital along the axis of Vzz holds 1.57 electrons, and the two across it 1.56 each on average; S2's p orbital along the axis of Vzz holds 1.52 electrons, and the two across it 1.58 each on average; S3's p orbital along the axis of Vzz holds 1.53 electrons, and the two across it 1.55 each on average. These counts move charge from anions to cations, so they compare only between sites with like neighbours, and to about 0.03 electron. In our tests an imbalance of under 0.2 electron followed the gradient poorly."]}, "run_times": {"this_property": ["r²SCAN+rVV10 single point with electric field gradients (14 atoms, 120 k-points): 10 s on 16 vCPUs (AMD EPYC).", "r²SCAN+rVV10 single point (14 atoms, 120 k-points): 13 s on 16 vCPUs (AMD EPYC).", "Together these used 6.1 vCPU-minutes."]}}